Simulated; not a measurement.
{"formula": "LiSrPuCl6", "space_group": "P-31c", "property": "orbital make-up of the electronic states", "method": {"name": "r²SCAN+U (U = 1 eV on Pu), with Löwdin's projections of the states", "program": "dft", "known_error": "We haven't tested it with a U on an f shell, and without a U another choice of orbitals often changes a share by 10 to 60% of itself, and typically moves a centre by 0.1 eV, or by 0.3 for an early metal's d and 0.7 for a metal's p."}, "notes": ["The DFT code projects the states on free atoms' orbitals, made orthogonal by Löwdin's method, and our own script averages over energy, so counts and shares are approximate.", "A shell's centre is the mean energy of the middle 80% of its filled states, over all its element's atoms, and its marks are the means around their 10% and 90% points. Its count includes its share of the bonds, so a formally empty shell has one too.", "Energies are from the valence-band top, and states are counted down to −12 eV, or −17 for Pu 6d and Cl 3p. A shell may have gaps between its marks, so its centre is a mean and needn't be a level. Weight in a distant band can pull a mark far out, and the centre too.", "The U lowers the filled states of the shell that it acts on and raises the empty ones, so these figures depend on its size.", "In reality the 5f states of Pu are much changed by spin–orbit coupling and by correlation, which are left out, so their figures are only a rough guide.", "The shares of the highest filled and the lowest empty state are means over any states that are degenerate with them. Those within 0.3 eV can differ, since a flatter band nearby can outweigh that state.", "The rest of the states lies in shells that aren't named, such as most elements' outer s, or in no orbital, as between the atoms. Most metals' empty p shells aren't projected on, so their neighbours' counts and shares take in part of that weight.", "The empty d shell of Sr is projected on for the shares, and not for the counts.", "The d shells of Sr and Pu are wide enough to take in part of the neighbours' states, so their weight in the filled states can be too high.", "The remaining notes are on the crystal's structure and ground state.", "With spin–orbit coupling a gap in r²SCAN+U is usually too narrow, so it needn't be nearer the real one than the gap without.", "r²SCAN+U can choose the wrong magnetic order, or give one to a crystal that really has none."], "caution": "The crystal's structure or ground state is in some doubt; see the notes after the results.", "structure": {"cell": {"a": 6.805, "c": 12.642}, "sites": [["Li", "2c", "1/3", "2/3", 0.25], ["Sr", "2b", 0, 0, 0], ["Pu", "2d", "2/3", "1/3", 0.25], ["Cl", "12i", 0.0156, 0.3586, 0.1323]], "relaxed_in": "r²SCAN+U (U = 1 eV on Pu)", "starting_structure": "a calculated one from the Alexandria database"}, "values": {"filled_shells": {"Pu 6d": {"electrons_per_atom": 1.8, "centre_eV": null, "lower_mark_eV": null, "upper_mark_eV": -2.5}, "Pu 5f": {"electrons_per_atom": 5.2, "centre_eV": -0.55, "lower_mark_eV": -2.3, "upper_mark_eV": 0.0}, "Cl 3p": {"electrons_per_atom": 5.6, "centre_eV": -2.74, "lower_mark_eV": -3.7, "upper_mark_eV": -1.9}}, "shares_within_0.3_eV_of_the_valence_band_top_percent": {"Pu 5f": 92, "Cl 3p": 7, "the rest": 1}, "shares_within_0.3_eV_of_the_conduction_band_bottom_percent": {"Pu 5f": 92, "Cl 3p": 6, "the rest": 1}, "shares_of_the_highest_filled_state_percent": {"Pu 5f": 98, "Cl 3p": 1}, "shares_of_the_lowest_empty_state_percent": {"Pu 5f": 93, "Cl 3p": 5, "Sr 4d": 1, "the rest": 2}, "other_spins_edge_below_the_valence_band_top_eV": 1.77, "other_spins_edge_above_the_conduction_band_bottom_eV": 1.66, "top_and_bottom_have_opposite_spins": false}, "ground_state": {"method": "r²SCAN+U", "program": "dft", "energy_above_hull_meV_per_atom": 36, "magnetic_order": "ferromagnetic", "kind_of_order_is_decided_in_this_method": false}, "notes_on_the_results": {"notes": ["Part of Pu 6d lies far down, among the s bands, which pull its lower mark down to −14.9 eV, and can pull its centre too, which comes out at −5.97 eV, so neither is given as a value.", "The remaining notes are on the crystal's structure and ground state.", "The ground state's moments on plutonium are the spins alone, without the orbital moments that spin–orbit coupling brings. The real moments on plutonium, and their order, may be quite different, or they may vanish.", "The magnetic order is undecided, since the lowest states are too close to rank with confidence.", "An order of the f orbitals strains the crystal by up to 0.5% and shifts atoms by up to 0.01 Å, which is averaged out in the structure that is given.", "The electrons with a U may settle in several states, and this is the lowest that a search found in this cell."]}, "run_times": {"this_property": ["r²SCAN+U single point with density of states, 2 runs (18 atoms, 75 k-points, 500-point k-mesh for the density of states, spin-polarised): 3.3 to 4.1 min each on 16 vCPUs (Intel Xeon).", "Of these, the runs added for the analysis of the shells (methods run: r²SCAN+U) used 53 vCPU-minutes.", "Of these, the runs added for the analysis of the band edges (methods run: r²SCAN+U) used 66 vCPU-minutes.", "A calculation may also rest on runs that weren't added for it."]}}